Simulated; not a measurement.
{"material": "amorphous SiO₂/largely crystalline HfO₂ with an oxide layer of 75% Ba and 25% Lu", "family": "dipole layers between amorphous silica and largely crystalline hafnia", "design": {"dopant": "Ba", "codopant": "Lu", "share": 25}, "added_cations_1e14_per_cm2": {"Ba": 5.44, "Lu": 1.81}, "method": "Learned potentials made this structure. NEP89 quenched the two films, and PET-MAD relaxed them, and then, with every mass set to 25 u, melted the middle of the stack at 5000 K, held it at 3200 K for 4.5 ps, cooled it to 1400 K in 9 ps and then to 100 K, and relaxed it. r²SCAN at 500 eV (PAW, Γ point, dipole correction) then relaxed it for up to 12 steps, towards 0.12 eV/Å. Atoms tagged 0 stayed where the potentials put them, and those tagged 2 moved as one body. The undoped stacks' and crystalline oxides' values were calculated beforehand in the DFT code, with the same PAW files. A threshold shift is the vacuum step of a blank, which is the same stack with a layer of HfO₂, less this stack's.", "check_against_measurements": "This method missed its check: for six elements, differences between mean shifts were 0.32 V off, where 0.25 was allowed and predicting no change gives 0.44. That supports a large change's direction, and not its size. The other quantities are unchecked. No measured shift was compared for Ba. No measured shift was compared for Lu.", "limits": "There is no silicon channel, gate metal or fixed charge, and the layer was put at the interface by hand. The potentials have no explicit long-range electrostatics. PET-MAD's energies favour large dipoles more than r²SCAN's do, so it probably exaggerates differences between layers. The slab's free faces can set its gap. The melt's height is fixed by an assumed volume for each oxide, which the added thickness mostly repeats.", "note": "This is one small glass. Its step scatters from glass to glass by 0.6 to 1.2 V, depending on the layer, so only the mean of many is a prediction. A state's shares are as the DFT code divides it among the atoms, and another division would give other shares.", "zero_of_the_shifts": "The blank only adds HfO₂ to HfO₂, which should shift nothing, yet its vacuum step lies 0.26 ± 0.05 V from that of the stack with no layer, for an unknown cause. So the zero of these shifts is unsure by about that much, and those from the blank were mostly more negative than the measured ones.", "threshold_shift_of_all_cells_V": {"mean": -1.091, "standard_error": 0.083, "cells": 128, "mean_from_the_stack_with_no_layer": -0.827}, "r2SCAN": {"vacuum_step_hafnia_less_silica_eV": -1.464, "slab_gap_eV": 3.934, "highest_filled_state_shares": {"O": 0.93, "Si": 0.0, "Hf": 0.07, "Ba": 0.0, "Lu": 0.0}, "lowest_empty_state_shares": {"O": 0.43, "Si": 0.0, "Hf": 0.53, "Ba": 0.04, "Lu": 0.0}, "threshold_shift_V": 0.438, "largest_force_left_eV_per_angstrom": 0.098, "dopants": {"Ba": {"effective_coordination_number": 6.39, "oxygen_bond_angstrom": 2.78, "share_of_its_oxygens_on_Si": 0.47, "share_of_its_oxygens_on_Hf": 0.59}, "Lu": {"effective_coordination_number": 4.92, "oxygen_bond_angstrom": 2.201, "share_of_its_oxygens_on_Si": 0.73, "share_of_its_oxygens_on_Hf": 0.36}}, "Si_O_Si_bridges": 42, "oxygens_on_one_Si": 12, "O_O_bonds": 0}, "structure_from_the_learned_potentials": {"cell_angstrom": [10.5, 10.5, 29.0], "elements": "O Si O Si O O O O O O Si O Si O O O O Si O Si O O O Si O O Si O O O O Si Si Si O O Si O Si O O O O O O O Si Si Si O Si O Si Si O Si O O O O Si O Si Si O O O O O O Si O O Hf O O O O O O O Hf O O Hf O O Hf Hf Hf Hf O O O O O Hf O O O O O Hf O Hf Hf Hf O Hf O Hf Hf O O O Hf O Hf Hf O O O O Hf O O O O O O Hf O O Hf O O Hf O O Hf Hf O O O Ba Lu O O Ba O O O Ba Ba Ba O Lu O O O Ba", "tags": "10001100010110110101101110011001111100011100111000100111100001000000010011211212221112221112221121211221212112211211211221221222211222112112221111111111111111111", "positions_angstrom": [[1.35, 2.417, 10.5], [8.499, 0.38, 6.325], [6.005, 5.307, 7.917], [9.253, 5.872, 6.86], [7.443, 1.835, 12.296], [7.027, 3.966, 9.8], [2.183, 1.842, 8.105], [8.112, 10.235, 7.768], [0.698, 2.908, 6.185], [5.888, 9.263, 9.39], [9.8, 2.844, 7.032], [10.073, 5.694, 10.525], [0.952, 1.633, 9.179], [5.594, 0.103, 7.298], [3.869, 3.293, 12.153], [8.976, 0.019, 11.24], [1.512, 9.627, 7.774], [5.236, 9.524, 10.876], [10.091, 1.973, 8.369], [9.232, 6.913, 9.781], [4.406, 4.055, 9.678], [7.318, 10.379, 5.313], [6.968, 0.981, 9.69], [4.223, 4.545, 11.232], [4.12, 0.137, 11.216], [7.854, 5.862, 6.027], [1.434, 7.113, 6.01], [0.847, 10.146, 12.083], [2.709, 8.161, 9.783], [1.994, 0.681, 5.745], [9.397, 4.352, 7.398], [3.138, 8.28, 14.084], [10.392, 9.812, 10.823], [0.994, 3.636, 14.064], [9.845, 6.617, 13.006], [4.805, 8.018, 11.322], [5.011, 2.874, 6.11], [5.503, 6.865, 5.81], [4.252, 7.87, 5.817], [6.543, 9.922, 11.828], [2.548, 7.986, 12.561], [0.6, 0.117, 9.643], [9.069, 6.907, 8.123], [4.816, 9.271, 5.102], [9.901, 8.318, 10.289], [3.228, 5.852, 11.187], [7.151, 5.13, 10.929], [2.5, 8.381, 8.166], [2.096, 2.129, 6.501], [8.59, 2.023, 6.302], [3.264, 7.474, 11.19], [5.71, 4.23, 5.529], [5.738, 3.947, 8.793], [9.756, 5.296, 12.109], [7.693, 6.598, 10.364], [7.502, 0.688, 11.215], [0.014, 4.023, 12.788], [1.685, 7.072, 7.63], [0.053, 6.23, 5.892], [9.991, 10.393, 6.019], [1.025, 9.971, 6.244], [5.697, 5.248, 11.659], [6.66, 10.376, 8.48], [6.28, 5.552, 6.316], [3.852, 8.416, 7.284], [5.303, 1.534, 5.228], [3.381, 3.003, 6.076], [5.571, 2.79, 7.654], [1.128, 8.597, 5.416], [1.738, 2.254, 13.669], [5.718, 0.02, 5.675], [2.946, 6.941, 5.325], [8.34, 6.174, 15.429], [9.733, 9.79, 19.394], [6.379, 9.339, 22.079], [4.717, 5.112, 20.198], [4.513, 10.46, 20.207], [6.376, 4.092, 22.08], [6.277, 3.081, 18.351], [8.129, 3.766, 23.891], [8.128, 9.018, 23.892], [4.626, 5.206, 22.374], [6.818, 5.984, 18.179], [9.863, 3.475, 17.968], [9.84, 3.577, 19.928], [9.877, 9.34, 22.075], [1.135, 1.324, 23.838], [8.127, 10.455, 22.365], [1.469, 9.512, 16.114], [2.825, 4.324, 19.435], [0.987, 2.51, 17.214], [9.88, 1.366, 21.884], [4.629, 1.324, 23.838], [2.875, 4.093, 22.081], [7.97, 2.792, 20.202], [1.312, 2.627, 19.426], [4.629, 10.454, 22.366], [4.015, 2.616, 19.508], [1.126, 3.764, 23.899], [8.903, 8.995, 17.709], [8.411, 0.954, 18.268], [6.378, 6.616, 21.889], [2.877, 7.87, 23.47], [8.466, 5.163, 20.208], [2.877, 2.617, 23.466], [6.634, 4.574, 19.616], [9.878, 2.62, 23.466], [2.839, 6.13, 18.517], [0.916, 6.938, 18.665], [1.123, 9.017, 23.893], [1.128, 5.205, 22.373], [8.147, 7.126, 17.12], [6.871, 8.436, 16.279], [2.88, 1.37, 21.878], [7.985, 10.207, 20.315], [2.798, 0.959, 19.733], [4.623, 3.764, 23.894], [6.866, 1.257, 19.569], [7.483, 10.293, 16.83], [9.881, 4.089, 22.079], [8.12, 1.327, 23.836], [1.05, 10.487, 20.157], [1.134, 6.577, 23.842], [1.126, 10.456, 22.365], [1.664, 8.622, 17.885], [2.882, 6.62, 21.886], [2.876, 9.344, 22.084], [9.877, 6.616, 21.889], [8.129, 6.576, 23.844], [2.908, 9.841, 14.593], [4.543, 2.223, 17.461], [6.376, 1.367, 21.88], [4.629, 9.014, 23.892], [6.378, 7.868, 23.47], [7.622, 0.911, 15.282], [1.678, 5.007, 14.547], [9.878, 7.872, 23.468], [0.97, 5.1, 20.113], [5.838, 0.568, 17.79], [6.376, 2.619, 23.464], [8.13, 5.206, 22.371], [4.628, 6.573, 23.848], [2.166, 7.564, 15.232], [2.887, 0.984, 17.687], [5.343, 1.547, 13.625], [2.395, 1.33, 11.859], [10.374, 8.855, 15.203], [5.084, 3.014, 15.782], [7.967, 3.516, 16.107], [10.223, 6.464, 17.211], [2.768, 3.643, 17.426], [0.103, 3.175, 15.403], [4.62, 7.819, 19.658], [9.801, 0.792, 13.837], [3.832, 5.501, 15.746], [0.481, 0.717, 16.609], [0.146, 6.704, 14.944], [8.179, 4.796, 12.13], [10.166, 7.957, 19.746], [4.592, 7.63, 14.255], [6.996, 7.542, 13.478]]}, "structure_after_r2SCAN": {"cell_angstrom": [10.5, 10.5, 29.0], "elements": "O Si O Si O O O O O O Si O Si O O O O Si O Si O O O Si O O Si O O O O Si Si Si O O Si O Si O O O O O O O Si Si Si O Si O Si Si O Si O O O O Si O Si Si O O O O O O Si O O Hf O O O O O O O Hf O O Hf O O Hf Hf Hf Hf O O O O O Hf O O O O O Hf O Hf Hf Hf O Hf O Hf Hf O O O Hf O Hf Hf O O O O Hf O O O O O O Hf O O Hf O O Hf O O Hf Hf O O O Ba Lu O O Ba O O O Ba Ba Ba O Lu O O O Ba", "tags": "10001100010110110101101110011001111100011100111000100111100001000000010011211212221112221112221121211221212112211211211221221222211222112112221111111111111111111", "positions_angstrom": [[1.326, 2.41, 10.505], [8.499, 0.38, 6.325], [6.005, 5.307, 7.917], [9.253, 5.872, 6.86], [7.442, 1.908, 12.211], [7.026, 3.956, 9.797], [2.183, 1.842, 8.105], [8.112, 10.235, 7.768], [0.698, 2.908, 6.185], [5.92, 9.247, 9.382], [9.8, 2.844, 7.032], [10.071, 5.702, 10.438], [0.954, 1.629, 9.175], [5.594, 0.103, 7.298], [3.844, 3.29, 12.096], [8.939, 0.053, 11.16], [1.512, 9.627, 7.774], [5.229, 9.542, 10.842], [10.091, 1.973, 8.369], [9.212, 6.933, 9.764], [4.401, 4.088, 9.659], [7.318, 10.379, 5.313], [6.915, 1.021, 9.648], [4.221, 4.557, 11.213], [4.094, 0.135, 11.151], [7.854, 5.862, 6.027], [1.434, 7.113, 6.01], [0.783, 10.189, 12.081], [2.716, 8.161, 9.768], [1.994, 0.681, 5.745], [9.397, 4.352, 7.398], [3.128, 8.428, 13.978], [10.362, 9.832, 10.803], [1.009, 3.745, 13.961], [9.862, 6.652, 12.896], [4.818, 8.033, 11.298], [5.011, 2.874, 6.11], [5.503, 6.865, 5.81], [4.252, 7.87, 5.817], [6.518, 9.989, 11.795], [2.516, 8.049, 12.488], [0.61, 0.112, 9.632], [9.069, 6.907, 8.123], [4.816, 9.271, 5.102], [9.868, 8.337, 10.281], [3.239, 5.872, 11.197], [7.154, 5.117, 10.923], [2.5, 8.381, 8.166], [2.096, 2.129, 6.501], [8.59, 2.023, 6.302], [3.276, 7.492, 11.168], [5.71, 4.23, 5.529], [5.738, 3.947, 8.793], [9.776, 5.321, 12.019], [7.68, 6.599, 10.363], [7.479, 0.741, 11.158], [0.092, 4.062, 12.632], [1.685, 7.072, 7.63], [0.053, 6.23, 5.892], [9.991, 10.393, 6.019], [1.025, 9.971, 6.244], [5.703, 5.234, 11.663], [6.66, 10.376, 8.48], [6.28, 5.552, 6.316], [3.852, 8.416, 7.284], [5.303, 1.534, 5.228], [3.381, 3.003, 6.076], [5.571, 2.79, 7.654], [1.128, 8.597, 5.416], [1.762, 2.34, 13.679], [5.718, 0.02, 5.675], [2.946, 6.941, 5.325], [8.294, 6.258, 15.257], [9.651, 9.966, 19.107], [6.283, 9.544, 21.818], [4.62, 5.272, 19.95], [4.432, 10.632, 19.955], [6.28, 4.297, 21.819], [6.145, 3.231, 18.101], [8.033, 3.971, 23.63], [8.032, 9.222, 23.631], [4.53, 5.411, 22.113], [6.696, 6.099, 17.946], [9.754, 3.605, 17.759], [9.736, 3.725, 19.709], [9.781, 9.545, 21.814], [1.039, 1.528, 23.578], [8.031, 10.66, 22.105], [1.446, 9.71, 15.962], [2.738, 4.487, 19.207], [0.893, 2.66, 17.025], [9.784, 1.57, 21.624], [4.533, 1.528, 23.577], [2.779, 4.298, 21.82], [7.858, 2.944, 19.918], [1.227, 2.806, 19.221], [4.533, 10.658, 22.106], [3.913, 2.767, 19.263], [1.03, 3.968, 23.638], [8.759, 9.113, 17.494], [8.25, 1.102, 17.969], [6.282, 6.821, 21.628], [2.781, 8.074, 23.209], [8.36, 5.319, 19.957], [2.781, 2.822, 23.205], [6.529, 4.699, 19.39], [9.782, 2.824, 23.206], [2.777, 6.293, 18.287], [0.848, 7.105, 18.479], [1.027, 9.222, 23.632], [1.032, 5.409, 22.112], [8.055, 7.22, 16.924], [6.768, 8.486, 16.063], [2.784, 1.575, 21.617], [7.91, 10.393, 20.055], [2.707, 1.116, 19.482], [4.527, 3.969, 23.633], [6.748, 1.399, 19.297], [7.32, 10.367, 16.608], [9.785, 4.294, 21.819], [8.024, 1.532, 23.575], [0.948, 10.679, 19.91], [1.038, 6.781, 23.581], [1.03, 10.661, 22.104], [1.605, 8.811, 17.724], [2.786, 6.824, 21.625], [2.78, 9.549, 21.823], [9.781, 6.82, 21.628], [8.033, 6.78, 23.583], [2.897, 10.01, 14.407], [4.432, 2.387, 17.209], [6.28, 1.571, 21.619], [4.533, 9.218, 23.631], [6.282, 8.072, 23.21], [7.499, 0.955, 15.054], [1.664, 5.134, 14.432], [9.782, 8.077, 23.207], [0.874, 5.29, 19.862], [5.685, 0.693, 17.534], [6.28, 2.823, 23.203], [8.034, 5.41, 22.11], [4.532, 6.778, 23.587], [2.177, 7.738, 15.15], [2.771, 1.135, 17.428], [5.313, 1.572, 13.518], [2.381, 1.337, 11.87], [10.378, 9.013, 15.044], [5.04, 3.172, 15.555], [7.866, 3.598, 15.906], [10.161, 6.623, 17.035], [2.695, 3.798, 17.201], [0.021, 3.327, 15.238], [4.552, 7.972, 19.403], [9.72, 0.967, 13.704], [3.846, 5.67, 15.592], [0.341, 0.848, 16.518], [0.155, 6.854, 14.825], [8.21, 4.792, 12.098], [10.09, 8.155, 19.512], [4.587, 7.8, 14.143], [6.983, 7.589, 13.31]]}, "run_times": ["melt and quench of 2 cells with the learned potential PET-MAD, 64 runs (161 atoms): 1,954 to 5,116 s each on 4 vCPUs (AMD EPYC, Intel Xeon).", "r²SCAN relaxation, 128 runs (161 atoms): 110 to 1,022 s each on 16 vCPUs (AMD EPYC, Intel Xeon).", "HSE06 single point, 4 runs (161 atoms): 421 to 685 s each on 16 vCPUs (AMD EPYC, Intel Xeon)."]}